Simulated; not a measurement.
{"material": "amorphous Ga₀.₆Nb₀.₄O₁.₉ on 4H-SiC", "family": "amorphous insulators on GaN and silicon carbide", "design": {"channel": "4H-SiC", "host": "Ga", "guest": "Nb", "share": 0.4, "nitrogen": 0}, "what": "one periodic stack of amorphous Ga₀.₆Nb₀.₄O₁.₉ and 4H-SiC(0001), with two interfaces", "formula": "Ga22Nb14C120H24O80Si120", "method": "Quenched from the melt with the learned potential PET-MAD, and partly relaxed in r²SCAN with the channel's inner planes held. The barriers use this stack's line-up, HSE06 edges for the channel, and dielectric-dependent PBE0 edges for the vibrating glass. The channel is two mirrored halves, whose backs are capped with hydrogen and face each other across a gap.", "check_against_measurements": {"summary": "Barriers for holes were compared with 18 photoemission values from three groups, mostly of simple oxides on GaN. A change of insulator within one group's values was 0.63 eV off, against 1.03 eV for predicting no change, but among the metal oxides alone it was hardly better than predicting no change. Barriers for electrons failed the same check (1.6 eV off, no better than no change), and oxynitrides, the interface's own dipole and the other properties are unchecked.", "properties": {"barrier for holes": {"bar": "missed, with an error in a change of 0.63 eV, where 0.5 was allowed and predicting no change gives 1.03", "least_change_taken_as_resolved": "0.65 eV"}}, "failed": {"barrier for electrons": "an error in a change of 1.63 eV, against a bar of 0.50 and 1.60 for predicting no change"}}, "known_limit": "Against 12 measured cases on GaN and SiC, ten of this method's conduction edges were within about 0.8 eV, as often high as low. MgO's was about 3 eV too low, and that of an oxide of Al and Ti 1.5 eV too high. So a change in the barrier for electrons between insulators was no better than predicting none.", "caveats": ["By our own rule, a cell is partly crystallised if its cations' strongest Bragg peak is over half a perfect crystal's. Glassy ones have 0.15 to 0.4 of it, and some lie between.", "The hybrid's gaps of these glasses can miss those of real films by about 2 eV either way. Silica's is 9.9 eV against a measured 8.9 (Afanas'ev and Stesmans, 2000), and MgO's barriers on GaN are 2.3 eV for holes and 0.1 for electrons, against a measured 1.2 and 2.8 (Supardan and colleagues, 2019)."], "quench_ps": 13.8, "partly_crystallised": false, "strongest_bragg_peak_of_the_cations": 0.203, "barriers_ev": {"electrons": -0.172, "holes": 2.712}, "r2scan_gap_at_one_k_point_ev": 1.588, "largest_force_left_ev_angstrom": 0.153, "structure_from_learned_potential": {"lattice_angstrom": [[9.228, 5.328, 0.0], [-9.228, 5.328, 0.0], [0.0, 0.0, 45.154]], "sites_fractional": [["Si", 0.0005, 0.505, 0.6067], ["Si", 0.1647, 0.8374, 0.6067], ["Si", 0.9969, 0.0034, 0.6073], ["Si", 0.1677, 0.3397, 0.6075], ["Si", 0.3288, 0.669, 0.6074], ["Si", 0.3331, 0.1723, 0.6066], ["Si", 0.4991, 0.5011, 0.607], ["Si", 0.6649, 0.8392, 0.6081], ["Si", 0.4972, 0.002, 0.6067], ["Si", 0.6675, 0.3365, 0.606], ["Si", 0.8333, 0.6698, 0.6054], ["Si", 0.8301, 0.1701, 0.6078], ["C", 0.165, 0.6718, 0.5926], ["C", 0.3318, 0.0035, 0.5934], ["C", 0.1655, 0.1704, 0.5937], ["C", 0.3348, 0.5043, 0.593], ["C", 0.4974, 0.8358, 0.5934], ["C", 0.4999, 0.3361, 0.5926], ["C", 0.6653, 0.6702, 0.594], ["C", 0.8317, 0.004, 0.5934], ["C", 0.6636, 0.168, 0.5928], ["C", 0.8333, 0.5034, 0.5923], ["C", 0.999, 0.8368, 0.5928], ["C", 0.9991, 0.3361, 0.5936], ["Si", 0.1663, 0.6676, 0.5511], ["Si", 0.3332, 0.0004, 0.5512], ["Si", 0.1662, 0.1675, 0.5515], ["Si", 0.3337, 0.5008, 0.5514], ["Si", 0.4996, 0.8337, 0.5515], ["Si", 0.4998, 0.3337, 0.551], ["Si", 0.666, 0.6673, 0.5515], ["Si", 0.833, 0.0009, 0.5516], ["Si", 0.6661, 0.1666, 0.5512], ["Si", 0.8336, 0.5005, 0.5509], ["Si", 0.9999, 0.8337, 0.551], ["Si", 0.9998, 0.3334, 0.5516], ["C", 0.1667, 0.5, 0.5373], ["C", 0.3333, 0.8333, 0.5373], ["C", 0.1667, 1.0, 0.5373], ["C", 0.3333, 0.3333, 0.5373], ["C", 0.5, 0.6667, 0.5373], ["C", 0.5, 0.1667, 0.5373], ["C", 0.6667, 0.5, 0.5373], ["C", 0.8333, 0.8333, 0.5373], ["C", 0.6667, 1.0, 0.5373], ["C", 0.8333, 0.3333, 0.5373], ["C", 0.0, 0.6667, 0.5373], ["C", 0.0, 0.1667, 0.5373], ["Si", 0.1667, 0.5, 0.4954], ["Si", 0.3333, 0.8333, 0.4954], ["Si", 0.1667, 1.0, 0.4954], ["Si", 0.3333, 0.3333, 0.4954], ["Si", 0.5, 0.6667, 0.4954], ["Si", 0.5, 0.1667, 0.4954], ["Si", 0.6667, 0.5, 0.4954], ["Si", 0.8333, 0.8333, 0.4954], ["Si", 0.6667, 1.0, 0.4954], ["Si", 0.8333, 0.3333, 0.4954], ["Si", 0.0, 0.6667, 0.4954], ["Si", 0.0, 0.1667, 0.4954], ["C", 0.1667, 0.6667, 0.4814], ["C", 0.3333, 0.0, 0.4814], ["C", 0.1667, 0.1667, 0.4814], ["C", 0.3333, 0.5, 0.4814], ["C", 0.5, 0.8333, 0.4814], ["C", 0.5, 0.3333, 0.4814], ["C", 0.6667, 0.6667, 0.4814], ["C", 0.8333, 0.0, 0.4814], ["C", 0.6667, 0.1667, 0.4814], ["C", 0.8333, 0.5, 0.4814], ["C", 0.0, 0.8333, 0.4814], ["C", 0.0, 0.3333, 0.4814], ["Si", 0.1667, 0.6667, 0.4396], ["Si", 0.3333, 0.0, 0.4396], ["Si", 0.1667, 0.1667, 0.4396], ["Si", 0.3333, 0.5, 0.4396], ["Si", 0.5, 0.8333, 0.4396], ["Si", 0.5, 0.3333, 0.4396], ["Si", 0.6667, 0.6667, 0.4396], ["Si", 0.8333, 0.0, 0.4396], ["Si", 0.6667, 0.1667, 0.4396], ["Si", 0.8333, 0.5, 0.4396], ["Si", 0.0, 0.8333, 0.4396], ["Si", 0.0, 0.3333, 0.4396], ["C", 1.0, 0.5, 0.4258], ["C", 0.1667, 0.8333, 0.4258], ["C", 0.0, 0.0, 0.4258], ["C", 0.1667, 0.3333, 0.4258], ["C", 0.3333, 0.6667, 0.4258], ["C", 0.3333, 0.1667, 0.4258], ["C", 0.5, 0.5, 0.4258], ["C", 0.6667, 0.8333, 0.4258], ["C", 0.5, 1.0, 0.4258], ["C", 0.6667, 0.3333, 0.4258], ["C", 0.8333, 0.6667, 0.4258], ["C", 0.8333, 0.1667, 0.4258], ["Si", 1.0, 0.5, 0.3839], ["Si", 0.1667, 0.8333, 0.3839], ["Si", 0.0, 0.0, 0.3839], ["Si", 0.1667, 0.3333, 0.3839], ["Si", 0.3333, 0.6667, 0.3839], ["Si", 0.3333, 0.1667, 0.3839], ["Si", 0.5, 0.5, 0.3839], ["Si", 0.6667, 0.8333, 0.3839], ["Si", 0.5, 1.0, 0.3839], ["Si", 0.6667, 0.3333, 0.3839], ["Si", 0.8333, 0.6667, 0.3839], ["Si", 0.8333, 0.1667, 0.3839], ["C", 0.1667, 0.6667, 0.3699], ["C", 0.3333, 0.0, 0.3699], ["C", 0.1667, 0.1667, 0.3699], ["C", 0.3333, 0.5, 0.3699], ["C", 0.5, 0.8333, 0.3699], ["C", 0.5, 0.3333, 0.3699], ["C", 0.6667, 0.6667, 0.3699], ["C", 0.8333, 0.0, 0.3699], ["C", 0.6667, 0.1667, 0.3699], ["C", 0.8333, 0.5, 0.3699], ["C", 0.0, 0.8333, 0.3699], ["C", 0.0, 0.3333, 0.3699], ["H", 0.1667, 0.6667, 0.3462], ["H", 0.3333, 0.0, 0.3462], ["H", 0.1667, 0.1667, 0.3462], ["H", 0.3333, 0.5, 0.3462], ["H", 0.5, 0.8333, 0.3462], ["H", 0.5, 0.3333, 0.3462], ["H", 0.6667, 0.6667, 0.3462], ["H", 0.8333, 0.0, 0.3462], ["H", 0.6667, 0.1667, 0.3462], ["H", 0.8333, 0.5, 0.3462], ["H", 0.0, 0.8333, 0.3462], ["H", 0.0, 0.3333, 0.3462], ["Si", 0.0027, 0.5036, 0.9998], ["Si", 0.1684, 0.8342, 0.001], ["Si", 0.9999, 0.004, 0.0004], ["Si", 0.1664, 0.3339, 0.0001], ["Si", 0.333, 0.6668, 0.0007], ["Si", 0.33, 0.1619, 0.9975], ["Si", 0.494, 0.5011, 0.0015], ["Si", 0.6653, 0.8362, 0.9998], ["Si", 0.5039, 0.0031, 0.9998], ["Si", 0.6683, 0.3407, 0.9975], ["Si", 0.8369, 0.6729, 0.0009], ["Si", 0.8344, 0.1701, 0.0001], ["C", 0.1667, 0.6683, 0.0147], ["C", 0.3354, 0.0007, 0.0136], ["C", 0.1675, 0.1683, 0.0137], ["C", 0.3293, 0.499, 0.0151], ["C", 0.5003, 0.8349, 0.0142], ["C", 0.4981, 0.3322, 0.0124], ["C", 0.6666, 0.6694, 0.0139], ["C", 0.8328, 0.0019, 0.014], ["C", 0.6689, 0.1738, 0.013], ["C", 0.8345, 0.5031, 0.0134], ["C", 0.0022, 0.8382, 0.0142], ["C", 0.0007, 0.3355, 0.0137], ["Si", 0.1666, 0.667, 0.056], ["Si", 0.3339, 0.0003, 0.0554], ["Si", 0.1673, 0.1672, 0.0554], ["Si", 0.3322, 0.4994, 0.0562], ["Si", 0.5001, 0.8336, 0.0557], ["Si", 0.4996, 0.3323, 0.0549], ["Si", 0.6667, 0.6674, 0.0557], ["Si", 0.8332, 0.0002, 0.0557], ["Si", 0.6671, 0.1687, 0.0552], ["Si", 0.8332, 0.4999, 0.0554], ["Si", 0.0003, 0.8343, 0.0559], ["Si", 0.0001, 0.3337, 0.0556], ["C", 0.1667, 0.5, 0.0696], ["C", 0.3333, 0.8333, 0.0696], ["C", 0.1667, 1.0, 0.0696], ["C", 0.3333, 0.3333, 0.0696], ["C", 0.5, 0.6667, 0.0696], ["C", 0.5, 0.1667, 0.0696], ["C", 0.6667, 0.5, 0.0696], ["C", 0.8333, 0.8333, 0.0696], ["C", 0.6667, 1.0, 0.0696], ["C", 0.8333, 0.3333, 0.0696], ["C", 0.0, 0.6667, 0.0696], ["C", 0.0, 0.1667, 0.0696], ["Si", 0.1667, 0.5, 0.1115], ["Si", 0.3333, 0.8333, 0.1115], ["Si", 0.1667, 1.0, 0.1115], ["Si", 0.3333, 0.3333, 0.1115], ["Si", 0.5, 0.6667, 0.1115], ["Si", 0.5, 0.1667, 0.1115], ["Si", 0.6667, 0.5, 0.1115], ["Si", 0.8333, 0.8333, 0.1115], ["Si", 0.6667, 1.0, 0.1115], ["Si", 0.8333, 0.3333, 0.1115], ["Si", 0.0, 0.6667, 0.1115], ["Si", 0.0, 0.1667, 0.1115], ["C", 0.1667, 0.6667, 0.1255], ["C", 0.3333, 0.0, 0.1255], ["C", 0.1667, 0.1667, 0.1255], ["C", 0.3333, 0.5, 0.1255], ["C", 0.5, 0.8333, 0.1255], ["C", 0.5, 0.3333, 0.1255], ["C", 0.6667, 0.6667, 0.1255], ["C", 0.8333, 0.0, 0.1255], ["C", 0.6667, 0.1667, 0.1255], ["C", 0.8333, 0.5, 0.1255], ["C", 0.0, 0.8333, 0.1255], ["C", 0.0, 0.3333, 0.1255], ["Si", 0.1667, 0.6667, 0.1673], ["Si", 0.3333, 0.0, 0.1673], ["Si", 0.1667, 0.1667, 0.1673], ["Si", 0.3333, 0.5, 0.1673], ["Si", 0.5, 0.8333, 0.1673], ["Si", 0.5, 0.3333, 0.1673], ["Si", 0.6667, 0.6667, 0.1673], ["Si", 0.8333, 0.0, 0.1673], ["Si", 0.6667, 0.1667, 0.1673], ["Si", 0.8333, 0.5, 0.1673], ["Si", 0.0, 0.8333, 0.1673], ["Si", 0.0, 0.3333, 0.1673], ["C", 1.0, 0.5, 0.1811], ["C", 0.1667, 0.8333, 0.1811], ["C", 0.0, 0.0, 0.1811], ["C", 0.1667, 0.3333, 0.1811], ["C", 0.3333, 0.6667, 0.1811], ["C", 0.3333, 0.1667, 0.1811], ["C", 0.5, 0.5, 0.1811], ["C", 0.6667, 0.8333, 0.1811], ["C", 0.5, 1.0, 0.1811], ["C", 0.6667, 0.3333, 0.1811], ["C", 0.8333, 0.6667, 0.1811], ["C", 0.8333, 0.1667, 0.1811], ["Si", 1.0, 0.5, 0.223], ["Si", 0.1667, 0.8333, 0.223], ["Si", 0.0, 0.0, 0.223], ["Si", 0.1667, 0.3333, 0.223], ["Si", 0.3333, 0.6667, 0.223], ["Si", 0.3333, 0.1667, 0.223], ["Si", 0.5, 0.5, 0.223], ["Si", 0.6667, 0.8333, 0.223], ["Si", 0.5, 1.0, 0.223], ["Si", 0.6667, 0.3333, 0.223], ["Si", 0.8333, 0.6667, 0.223], ["Si", 0.8333, 0.1667, 0.223], ["C", 0.1667, 0.6667, 0.237], ["C", 0.3333, 0.0, 0.237], ["C", 0.1667, 0.1667, 0.237], ["C", 0.3333, 0.5, 0.237], ["C", 0.5, 0.8333, 0.237], ["C", 0.5, 0.3333, 0.237], ["C", 0.6667, 0.6667, 0.237], ["C", 0.8333, 0.0, 0.237], ["C", 0.6667, 0.1667, 0.237], ["C", 0.8333, 0.5, 0.237], ["C", 0.0, 0.8333, 0.237], ["C", 0.0, 0.3333, 0.237], ["H", 0.1667, 0.6667, 0.2607], ["H", 0.3333, 0.0, 0.2607], ["H", 0.1667, 0.1667, 0.2607], ["H", 0.3333, 0.5, 0.2607], ["H", 0.5, 0.8333, 0.2607], ["H", 0.5, 0.3333, 0.2607], ["H", 0.6667, 0.6667, 0.2607], ["H", 0.8333, 0.0, 0.2607], ["H", 0.6667, 0.1667, 0.2607], ["H", 0.8333, 0.5, 0.2607], ["H", 0.0, 0.8333, 0.2607], ["H", 0.0, 0.3333, 0.2607], ["O", 0.8076, 0.1672, 0.6435], ["O", 0.6398, 0.6069, 0.6985], ["O", 0.6547, 0.4589, 0.757], ["O", 0.1663, 0.1973, 0.6902], ["O", 0.5181, 0.9129, 0.9055], ["O", 0.8402, 0.0504, 0.9161], ["Nb", 0.1597, 0.53, 0.6738], ["Ga", 0.147, 0.9813, 0.9424], ["O", 0.688, 0.1331, 0.6924], ["Ga", 0.8081, 0.3125, 0.6714], ["O", 0.2465, 0.345, 0.8054], ["O", 0.0059, 0.0125, 0.9636], ["Ga", 0.2199, 0.507, 0.9396], ["O", 0.5537, 0.8548, 0.7018], ["O", 0.7614, 0.3183, 0.7994], ["O", 0.6951, 0.8378, 0.8232], ["O", 0.4001, 0.7605, 0.8567], ["Ga", 0.9211, 0.3066, 0.7835], ["O", 0.8082, 0.5447, 0.8508], ["Nb", 0.9605, 0.6921, 0.8779], ["O", 0.3387, 0.1766, 0.6435], ["O", 0.2636, 0.14, 0.8332], ["O", 0.1777, 0.4817, 0.8497], ["Ga", 0.0491, 0.6605, 0.9384], ["O", 0.134, 0.1028, 0.9129], ["Ga", 0.3658, 0.7233, 0.8968], ["O", 0.3846, 0.5707, 0.9118], ["O", 0.3519, 0.6699, 0.8034], ["O", 0.6587, 0.8469, 0.6438], ["O", 0.9106, 0.1486, 0.8034], ["Ga", 0.6115, 0.4313, 0.7175], ["O", 0.0422, 0.8057, 0.9154], ["O", 0.1026, 0.6717, 0.8642], ["O", 0.7509, 0.4375, 0.6925], ["O", 0.1028, 0.4716, 0.7834], ["O", 0.1781, 0.6776, 0.6981], ["O", 0.7009, 0.9645, 0.7668], ["O", 0.0989, 0.0318, 0.7455], ["O", 0.0169, 0.8849, 0.8629], ["Nb", 0.6745, 0.0038, 0.9375], ["Nb", 0.0432, 0.3295, 0.8709], ["Ga", 0.337, 0.021, 0.6629], ["O", 0.4906, 0.5112, 0.9658], ["O", 0.6734, 0.3723, 0.9606], ["O", 0.8884, 0.5323, 0.9097], ["Nb", 0.2365, 0.208, 0.7269], ["O", 0.8372, 0.6739, 0.6429], ["Ga", 0.4648, 0.4794, 0.8928], ["O", 0.4985, 0.548, 0.8536], ["O", 0.0069, 0.9414, 0.7999], ["O", 0.0766, 0.3443, 0.9122], ["O", 0.5312, 0.0114, 0.9644], ["O", 0.6807, 0.3514, 0.6421], ["Ga", 0.9879, 0.8418, 0.6617], ["Nb", 0.521, 0.0808, 0.8821], ["O", 0.1856, 0.359, 0.6432], ["O", 0.1938, 0.6458, 0.9168], ["Nb", 0.3901, 0.3558, 0.8311], ["Ga", 0.682, 0.5186, 0.6636], ["O", 0.1633, 0.858, 0.6441], ["Ga", 0.7101, 0.3689, 0.917], ["O", 0.393, 0.2517, 0.7571], ["O", 0.1667, 0.7926, 0.8148], ["O", 0.3335, 0.3083, 0.8741], ["O", 0.157, 0.8301, 0.9645], ["O", 0.9925, 0.3774, 0.6883], ["O", 0.4631, 0.6098, 0.7469], ["Ga", 0.622, 0.6113, 0.7663], ["O", 0.5048, 0.4854, 0.6439], ["Nb", 0.2876, 0.4922, 0.7766], ["O", 0.8463, 0.9954, 0.7143], ["Nb", 0.7209, 0.3453, 0.841], ["O", 0.3806, 0.0519, 0.79], ["O", 0.0032, 0.5085, 0.6425], ["O", 0.9903, 0.9915, 0.6432], ["O", 0.3279, 0.0335, 0.8834], ["O", 0.4851, 0.9987, 0.6443], ["O", 0.3303, 0.6565, 0.9655], ["Ga", 0.918, 0.888, 0.7301], ["O", 0.015, 0.5095, 0.9637], ["O", 0.4974, 0.5433, 0.7991], ["O", 0.2093, 0.3538, 0.7447], ["O", 0.3266, 0.5148, 0.6891], ["O", 0.6693, 0.8554, 0.9631], ["Nb", 0.5372, 0.2306, 0.7751], ["O", 0.797, 0.7844, 0.7623], ["Ga", 0.0167, 0.1675, 0.9369], ["Nb", 0.83, 0.9526, 0.7953], ["O", 0.8804, 0.243, 0.7453], ["O", 0.6638, 0.1765, 0.9155], ["O", 0.5446, 0.3273, 0.818], ["O", 0.6025, 0.2983, 0.8776], ["O", 0.5964, 0.1072, 0.8454], ["Ga", 0.6283, 0.969, 0.6675], ["O", 0.9845, 0.8081, 0.7014], ["O", 0.1598, 0.3319, 0.963], ["O", 0.1437, 0.8134, 0.7552], ["O", 0.8718, 0.3233, 0.8586], ["O", 0.3102, 0.134, 0.9621], ["Ga", 0.3263, 0.3486, 0.6683], ["O", 0.305, 0.6633, 0.6426], ["O", 0.5983, 0.1526, 0.7478], ["O", 0.4291, 0.3189, 0.7014], ["O", 0.8378, 0.6777, 0.9644], ["O", 0.2953, 0.0048, 0.7014], ["Ga", 0.499, 0.6635, 0.7056], ["Nb", 0.1739, 0.924, 0.7887], ["Ga", 0.2289, 0.6753, 0.833], ["O", 0.0443, 0.1627, 0.8608], ["Ga", 0.1658, 0.8247, 0.7151], ["O", 0.8389, 0.1637, 0.9637], ["Nb", 0.737, 0.0724, 0.7302], ["Ga", 0.5051, 0.6971, 0.8295], ["O", 0.6239, 0.4972, 0.9121], ["Nb", 0.167, 0.0777, 0.8707], ["Ga", 0.6594, 0.5484, 0.9506]]}, "structure_after_r2scan": {"lattice_angstrom": [[9.228, 5.328, 0.0], [-9.228, 5.328, 0.0], [0.0, 0.0, 45.154]], "sites_fractional": [["Si", 0.001, 0.5009, 0.6068], ["Si", 0.1639, 0.8324, 0.6059], ["Si", 0.9962, 0.9986, 0.6077], ["Si", 0.1672, 0.335, 0.607], ["Si", 0.3294, 0.6647, 0.6071], ["Si", 0.332, 0.1681, 0.6056], ["Si", 0.4993, 0.4978, 0.6069], ["Si", 0.6647, 0.8351, 0.6079], ["Si", 0.498, 0.9983, 0.6064], ["Si", 0.666, 0.3324, 0.6059], ["Si", 0.8311, 0.6641, 0.6056], ["Si", 0.8302, 0.1674, 0.6078], ["C", 0.1654, 0.6681, 0.5925], ["C", 0.3319, 0.9997, 0.5933], ["C", 0.164, 0.166, 0.5935], ["C", 0.3343, 0.5003, 0.593], ["C", 0.4976, 0.8323, 0.5934], ["C", 0.4992, 0.3327, 0.5923], ["C", 0.6652, 0.667, 0.5939], ["C", 0.8319, 0.001, 0.5937], ["C", 0.6635, 0.1648, 0.5929], ["C", 0.8332, 0.4995, 0.5926], ["C", 0.9975, 0.8321, 0.5929], ["C", 0.9991, 0.3328, 0.5935], ["Si", 0.1663, 0.6669, 0.551], ["Si", 0.3334, 0.9998, 0.551], ["Si", 0.1657, 0.1667, 0.5514], ["Si", 0.3338, 0.5001, 0.5513], ["Si", 0.4996, 0.8331, 0.5514], ["Si", 0.4998, 0.3332, 0.5509], ["Si", 0.666, 0.6668, 0.5515], ["Si", 0.8332, 0.0005, 0.5517], ["Si", 0.666, 0.166, 0.5512], ["Si", 0.8336, 0.5, 0.551], ["Si", 0.9993, 0.8328, 0.551], ["Si", 0.9998, 0.3329, 0.5515], ["C", 0.1667, 0.5, 0.5373], ["C", 0.3333, 0.8333, 0.5373], ["C", 0.1667, 1.0, 0.5373], ["C", 0.3333, 0.3333, 0.5373], ["C", 0.5, 0.6667, 0.5373], ["C", 0.5, 0.1667, 0.5373], ["C", 0.6667, 0.5, 0.5373], ["C", 0.8333, 0.8333, 0.5373], ["C", 0.6667, 1.0, 0.5373], ["C", 0.8333, 0.3333, 0.5373], ["C", 0.0, 0.6667, 0.5373], ["C", 0.0, 0.1667, 0.5373], ["Si", 0.1667, 0.5, 0.4954], ["Si", 0.3333, 0.8333, 0.4954], ["Si", 0.1667, 1.0, 0.4954], ["Si", 0.3333, 0.3333, 0.4954], ["Si", 0.5, 0.6667, 0.4954], ["Si", 0.5, 0.1667, 0.4954], ["Si", 0.6667, 0.5, 0.4954], ["Si", 0.8333, 0.8333, 0.4954], ["Si", 0.6667, 1.0, 0.4954], ["Si", 0.8333, 0.3333, 0.4954], ["Si", 0.0, 0.6667, 0.4954], ["Si", 0.0, 0.1667, 0.4954], ["C", 0.1667, 0.6667, 0.4814], ["C", 0.3333, 0.0, 0.4814], ["C", 0.1667, 0.1667, 0.4814], ["C", 0.3333, 0.5, 0.4814], ["C", 0.5, 0.8333, 0.4814], ["C", 0.5, 0.3333, 0.4814], ["C", 0.6667, 0.6667, 0.4814], ["C", 0.8333, 0.0, 0.4814], ["C", 0.6667, 0.1667, 0.4814], ["C", 0.8333, 0.5, 0.4814], ["C", 0.0, 0.8333, 0.4814], ["C", 0.0, 0.3333, 0.4814], ["Si", 0.1667, 0.6667, 0.4396], ["Si", 0.3333, 0.0, 0.4396], ["Si", 0.1667, 0.1667, 0.4396], ["Si", 0.3333, 0.5, 0.4396], ["Si", 0.5, 0.8333, 0.4396], ["Si", 0.5, 0.3333, 0.4396], ["Si", 0.6667, 0.6667, 0.4396], ["Si", 0.8333, 0.0, 0.4396], ["Si", 0.6667, 0.1667, 0.4396], ["Si", 0.8333, 0.5, 0.4396], ["Si", 0.0, 0.8333, 0.4396], ["Si", 0.0, 0.3333, 0.4396], ["C", 1.0, 0.5, 0.4258], ["C", 0.1667, 0.8333, 0.4258], ["C", 0.0, 0.0, 0.4258], ["C", 0.1667, 0.3333, 0.4258], ["C", 0.3333, 0.6667, 0.4258], ["C", 0.3333, 0.1667, 0.4258], ["C", 0.5, 0.5, 0.4258], ["C", 0.6667, 0.8333, 0.4258], ["C", 0.5, 1.0, 0.4258], ["C", 0.6667, 0.3333, 0.4258], ["C", 0.8333, 0.6667, 0.4258], ["C", 0.8333, 0.1667, 0.4258], ["Si", 1.0, 0.5, 0.3839], ["Si", 0.1667, 0.8333, 0.3839], ["Si", 0.0, 0.0, 0.3839], ["Si", 0.1667, 0.3333, 0.3839], ["Si", 0.3333, 0.6667, 0.3839], ["Si", 0.3333, 0.1667, 0.3839], ["Si", 0.5, 0.5, 0.3839], ["Si", 0.6667, 0.8333, 0.3839], ["Si", 0.5, 1.0, 0.3839], ["Si", 0.6667, 0.3333, 0.3839], ["Si", 0.8333, 0.6667, 0.3839], ["Si", 0.8333, 0.1667, 0.3839], ["C", 0.1667, 0.6667, 0.3699], ["C", 0.3333, 0.0, 0.3699], ["C", 0.1667, 0.1667, 0.3699], ["C", 0.3333, 0.5, 0.3699], ["C", 0.5, 0.8333, 0.3699], ["C", 0.5, 0.3333, 0.3699], ["C", 0.6667, 0.6667, 0.3699], ["C", 0.8333, 0.0, 0.3699], ["C", 0.6667, 0.1667, 0.3699], ["C", 0.8333, 0.5, 0.3699], ["C", 0.0, 0.8333, 0.3699], ["C", 0.0, 0.3333, 0.3699], ["H", 0.1667, 0.6667, 0.3462], ["H", 0.3333, 0.0, 0.3462], ["H", 0.1667, 0.1667, 0.3462], ["H", 0.3333, 0.5, 0.3462], ["H", 0.5, 0.8333, 0.3462], ["H", 0.5, 0.3333, 0.3462], ["H", 0.6667, 0.6667, 0.3462], ["H", 0.8333, 0.0, 0.3462], ["H", 0.6667, 0.1667, 0.3462], ["H", 0.8333, 0.5, 0.3462], ["H", 0.0, 0.8333, 0.3462], ["H", 0.0, 0.3333, 0.3462], ["Si", 0.0033, 0.5015, 0.9999], ["Si", 0.1694, 0.8316, 0.0012], ["Si", 0.0011, 0.0014, 0.0007], ["Si", 0.1671, 0.3314, 0.0005], ["Si", 0.3342, 0.6646, 0.0008], ["Si", 0.3314, 0.1606, 0.9981], ["Si", 0.4953, 0.4987, 0.0014], ["Si", 0.6662, 0.8334, 0.0002], ["Si", 0.5048, 0.0007, 1.0], ["Si", 0.6696, 0.3373, 0.998], ["Si", 0.8372, 0.6701, 0.0008], ["Si", 0.8355, 0.1677, 0.0004], ["C", 0.168, 0.6663, 0.0146], ["C", 0.3365, 0.9987, 0.0136], ["C", 0.1682, 0.1663, 0.0139], ["C", 0.3308, 0.4971, 0.015], ["C", 0.5008, 0.8328, 0.0142], ["C", 0.4994, 0.3306, 0.0125], ["C", 0.6672, 0.6671, 0.0138], ["C", 0.8339, 0.9998, 0.014], ["C", 0.6697, 0.171, 0.013], ["C", 0.8354, 0.5012, 0.0134], ["C", 0.0029, 0.8356, 0.014], ["C", 0.0012, 0.3336, 0.0137], ["Si", 0.1668, 0.6667, 0.0559], ["Si", 0.3342, 0.9998, 0.0555], ["Si", 0.1673, 0.1669, 0.0556], ["Si", 0.3325, 0.499, 0.0562], ["Si", 0.4999, 0.8331, 0.0557], ["Si", 0.4997, 0.332, 0.055], ["Si", 0.6667, 0.667, 0.0557], ["Si", 0.8333, 0.9998, 0.0558], ["Si", 0.6672, 0.1682, 0.0553], ["Si", 0.8334, 0.4997, 0.0554], ["Si", 0.0003, 0.8337, 0.0559], ["Si", 0.0001, 0.3334, 0.0556], ["C", 0.1667, 0.5, 0.0696], ["C", 0.3333, 0.8333, 0.0696], ["C", 0.1667, 1.0, 0.0696], ["C", 0.3333, 0.3333, 0.0696], ["C", 0.5, 0.6667, 0.0696], ["C", 0.5, 0.1667, 0.0696], ["C", 0.6667, 0.5, 0.0696], ["C", 0.8333, 0.8333, 0.0696], ["C", 0.6667, 1.0, 0.0696], ["C", 0.8333, 0.3333, 0.0696], ["C", 0.0, 0.6667, 0.0696], ["C", 0.0, 0.1667, 0.0696], ["Si", 0.1667, 0.5, 0.1115], ["Si", 0.3333, 0.8333, 0.1115], ["Si", 0.1667, 1.0, 0.1115], ["Si", 0.3333, 0.3333, 0.1115], ["Si", 0.5, 0.6667, 0.1115], ["Si", 0.5, 0.1667, 0.1115], ["Si", 0.6667, 0.5, 0.1115], ["Si", 0.8333, 0.8333, 0.1115], ["Si", 0.6667, 1.0, 0.1115], ["Si", 0.8333, 0.3333, 0.1115], ["Si", 0.0, 0.6667, 0.1115], ["Si", 0.0, 0.1667, 0.1115], ["C", 0.1667, 0.6667, 0.1255], ["C", 0.3333, 0.0, 0.1255], ["C", 0.1667, 0.1667, 0.1255], ["C", 0.3333, 0.5, 0.1255], ["C", 0.5, 0.8333, 0.1255], ["C", 0.5, 0.3333, 0.1255], ["C", 0.6667, 0.6667, 0.1255], ["C", 0.8333, 0.0, 0.1255], ["C", 0.6667, 0.1667, 0.1255], ["C", 0.8333, 0.5, 0.1255], ["C", 0.0, 0.8333, 0.1255], ["C", 0.0, 0.3333, 0.1255], ["Si", 0.1667, 0.6667, 0.1673], ["Si", 0.3333, 0.0, 0.1673], ["Si", 0.1667, 0.1667, 0.1673], ["Si", 0.3333, 0.5, 0.1673], ["Si", 0.5, 0.8333, 0.1673], ["Si", 0.5, 0.3333, 0.1673], ["Si", 0.6667, 0.6667, 0.1673], ["Si", 0.8333, 0.0, 0.1673], ["Si", 0.6667, 0.1667, 0.1673], ["Si", 0.8333, 0.5, 0.1673], ["Si", 0.0, 0.8333, 0.1673], ["Si", 0.0, 0.3333, 0.1673], ["C", 1.0, 0.5, 0.1811], ["C", 0.1667, 0.8333, 0.1811], ["C", 0.0, 0.0, 0.1811], ["C", 0.1667, 0.3333, 0.1811], ["C", 0.3333, 0.6667, 0.1811], ["C", 0.3333, 0.1667, 0.1811], ["C", 0.5, 0.5, 0.1811], ["C", 0.6667, 0.8333, 0.1811], ["C", 0.5, 1.0, 0.1811], ["C", 0.6667, 0.3333, 0.1811], ["C", 0.8333, 0.6667, 0.1811], ["C", 0.8333, 0.1667, 0.1811], ["Si", 1.0, 0.5, 0.223], ["Si", 0.1667, 0.8333, 0.223], ["Si", 0.0, 0.0, 0.223], ["Si", 0.1667, 0.3333, 0.223], ["Si", 0.3333, 0.6667, 0.223], ["Si", 0.3333, 0.1667, 0.223], ["Si", 0.5, 0.5, 0.223], ["Si", 0.6667, 0.8333, 0.223], ["Si", 0.5, 1.0, 0.223], ["Si", 0.6667, 0.3333, 0.223], ["Si", 0.8333, 0.6667, 0.223], ["Si", 0.8333, 0.1667, 0.223], ["C", 0.1667, 0.6667, 0.237], ["C", 0.3333, 0.0, 0.237], ["C", 0.1667, 0.1667, 0.237], ["C", 0.3333, 0.5, 0.237], ["C", 0.5, 0.8333, 0.237], ["C", 0.5, 0.3333, 0.237], ["C", 0.6667, 0.6667, 0.237], ["C", 0.8333, 0.0, 0.237], ["C", 0.6667, 0.1667, 0.237], ["C", 0.8333, 0.5, 0.237], ["C", 0.0, 0.8333, 0.237], ["C", 0.0, 0.3333, 0.237], ["H", 0.1667, 0.6667, 0.2607], ["H", 0.3333, 0.0, 0.2607], ["H", 0.1667, 0.1667, 0.2607], ["H", 0.3333, 0.5, 0.2607], ["H", 0.5, 0.8333, 0.2607], ["H", 0.5, 0.3333, 0.2607], ["H", 0.6667, 0.6667, 0.2607], ["H", 0.8333, 0.0, 0.2607], ["H", 0.6667, 0.1667, 0.2607], ["H", 0.8333, 0.5, 0.2607], ["H", 0.0, 0.8333, 0.2607], ["H", 0.0, 0.3333, 0.2607], ["O", 0.81, 0.1642, 0.6435], ["O", 0.6406, 0.5784, 0.7001], ["O", 0.6592, 0.427, 0.7572], ["O", 0.1724, 0.1849, 0.6927], ["O", 0.5261, 0.9034, 0.9052], ["O", 0.8442, 0.0457, 0.9163], ["Nb", 0.1635, 0.5163, 0.6724], ["Ga", 0.1539, 0.9781, 0.9435], ["O", 0.6918, 0.1078, 0.6943], ["Ga", 0.8108, 0.2923, 0.6729], ["O", 0.2626, 0.3297, 0.8099], ["O", 0.0088, 0.0074, 0.9638], ["Ga", 0.2325, 0.5, 0.9401], ["O", 0.5565, 0.8315, 0.703], ["O", 0.7873, 0.3032, 0.7984], ["O", 0.7076, 0.8089, 0.8241], ["O", 0.4144, 0.7337, 0.8569], ["Ga", 0.9326, 0.2732, 0.7815], ["O", 0.8322, 0.5245, 0.8484], ["Nb", 0.9751, 0.6807, 0.8772], ["O", 0.3319, 0.167, 0.6424], ["O", 0.281, 0.1204, 0.8356], ["O", 0.1632, 0.4618, 0.8487], ["Ga", 0.0608, 0.6548, 0.9381], ["O", 0.1363, 0.0899, 0.9132], ["Ga", 0.3758, 0.7122, 0.897], ["O", 0.3925, 0.558, 0.9119], ["O", 0.3621, 0.6346, 0.8043], ["O", 0.658, 0.8386, 0.6438], ["O", 0.9184, 0.1175, 0.8026], ["Ga", 0.6044, 0.3882, 0.7172], ["O", 0.0496, 0.7939, 0.9144], ["O", 0.1289, 0.6788, 0.8643], ["O", 0.7536, 0.4133, 0.6928], ["O", 0.1194, 0.4279, 0.7768], ["O", 0.1945, 0.6686, 0.6964], ["O", 0.7182, 0.9178, 0.7658], ["O", 0.1134, 0.9962, 0.7443], ["O", 0.0211, 0.8694, 0.8622], ["Nb", 0.6775, 0.9987, 0.9383], ["Nb", 0.0444, 0.3054, 0.8708], ["Ga", 0.3329, 0.0124, 0.6605], ["O", 0.4926, 0.5049, 0.9654], ["O", 0.6763, 0.3649, 0.9608], ["O", 0.8983, 0.5198, 0.9083], ["Nb", 0.2653, 0.1618, 0.723], ["O", 0.8325, 0.662, 0.6432], ["Ga", 0.4674, 0.4604, 0.8935], ["O", 0.5133, 0.5234, 0.8541], ["O", 0.0211, 0.9143, 0.8001], ["O", 0.0845, 0.3315, 0.9114], ["O", 0.5342, 0.008, 0.9643], ["O", 0.6745, 0.3411, 0.642], ["Ga", 0.985, 0.829, 0.6609], ["Nb", 0.527, 0.0697, 0.882], ["O", 0.1827, 0.348, 0.6432], ["O", 0.2023, 0.6338, 0.9167], ["Nb", 0.407, 0.3301, 0.8323], ["Ga", 0.6789, 0.4987, 0.6641], ["O", 0.1624, 0.8495, 0.6435], ["Ga", 0.7178, 0.3624, 0.9165], ["O", 0.4653, 0.1994, 0.7377], ["O", 0.1968, 0.7765, 0.8123], ["O", 0.3374, 0.2903, 0.875], ["O", 0.1612, 0.826, 0.9644], ["O", 0.9974, 0.3664, 0.6884], ["O", 0.479, 0.5931, 0.7478], ["Ga", 0.6374, 0.5852, 0.7662], ["O", 0.505, 0.4811, 0.6436], ["Nb", 0.3085, 0.4629, 0.7763], ["O", 0.8505, 0.955, 0.713], ["Nb", 0.7351, 0.3267, 0.8395], ["O", 0.369, 0.0582, 0.7854], ["O", 0.0095, 0.5027, 0.6426], ["O", 0.9906, 0.9828, 0.6436], ["O", 0.3339, 0.0202, 0.886], ["O", 0.4844, 0.9907, 0.6445], ["O", 0.334, 0.6532, 0.9655], ["Ga", 0.9257, 0.855, 0.7305], ["O", 0.0153, 0.505, 0.9638], ["O", 0.5156, 0.5155, 0.7992], ["O", 0.2819, 0.3086, 0.7505], ["O", 0.3279, 0.4982, 0.6897], ["O", 0.6713, 0.8514, 0.9633], ["Nb", 0.5602, 0.2056, 0.7733], ["O", 0.8183, 0.7484, 0.7631], ["Ga", 0.0178, 0.1596, 0.9377], ["Nb", 0.8418, 0.9212, 0.7959], ["O", 0.8922, 0.2015, 0.7437], ["O", 0.6659, 0.1695, 0.9154], ["O", 0.559, 0.2983, 0.8156], ["O", 0.6118, 0.288, 0.8754], ["O", 0.5903, 0.0832, 0.8446], ["Ga", 0.6153, 0.9462, 0.6683], ["O", 0.9881, 0.7822, 0.6998], ["O", 0.1619, 0.3265, 0.9632], ["O", 0.1525, 0.7781, 0.7533], ["O", 0.8635, 0.2805, 0.86], ["O", 0.313, 0.1335, 0.9626], ["Ga", 0.3257, 0.3383, 0.6669], ["O", 0.3097, 0.6545, 0.6424], ["O", 0.6199, 0.0905, 0.7583], ["O", 0.4366, 0.3007, 0.6939], ["O", 0.8367, 0.6725, 0.9642], ["O", 0.2885, 0.9885, 0.6994], ["Ga", 0.5035, 0.6389, 0.7063], ["Nb", 0.1788, 0.8947, 0.786], ["Ga", 0.2453, 0.6569, 0.8333], ["O", 0.0538, 0.1437, 0.86], ["Ga", 0.1669, 0.8027, 0.7136], ["O", 0.8405, 0.1591, 0.9638], ["Nb", 0.7432, 0.0311, 0.7298], ["Ga", 0.5174, 0.6694, 0.8298], ["O", 0.6293, 0.4833, 0.9123], ["Nb", 0.173, 0.0592, 0.872], ["Ga", 0.6609, 0.5362, 0.9511]]}, "definitions": "The barrier for holes is the channel's valence edge less the insulator's, and that for electrons is the insulator's conduction edge less the channel's. By our own rule, the glass's valence edge passes over one filled level for every 20 anions, which in oxides usually puts it 0.2 to 0.7 eV under the highest, and with nitrogen can put it further. Its conduction edge passes over up to as many empty levels that are spread over fewer than ten atoms.", "run_times": ["r²SCAN and HSE06 on the channel's crystal (8 atoms): 8 s on 16 vCPUs (Intel Xeon).", "melt, quench and vibrations of the glass with PET-MAD, 6 runs (110 atoms): 2,118 to 2,703 s each on 4 vCPUs (AMD EPYC).", "r²SCAN relaxation of the glass in the DFT code, 6 runs (110 atoms): 186 to 774 s each on 16 vCPUs (AMD EPYC, Intel Xeon).", "levels of the glass in the DFT code, once with HSE06 and twice with dielectric-dependent PBE0, 6 runs (110 atoms): 382 to 676 s each on 16 vCPUs (AMD EPYC, Intel Xeon).", "melt and quench of the insulator on the channel with PET-MAD, 10 runs (284 atoms): 1,337 to 2,484 s each on 16 vCPUs (AMD EPYC).", "r²SCAN relaxation of the stack in the DFT code, 10 runs (380 atoms): 254 to 841 s each on 16 vCPUs (Intel Xeon)."]}